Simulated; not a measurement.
{"formula": "CeHf7O16", "space_group": "P1", "property": "Seebeck coefficient against doping and temperature", "of": {"carriers": "holes"}, "method": {"name": "Boltzmann equation at a constant relaxation time, on r²SCAN's bands with spin–orbit coupling", "program": "The DFT code and BoltzTraP2 26.3.1", "known_error": "In our only tests with gaps over 1 eV in r²SCAN, on three oxides and TiCoSb, whose gaps reach 2.2 eV, it fell short of all 14 measured coefficients, typically by a third."}, "notes": ["BoltzTraP2 interpolated the bands from 120 k-points that symmetry leaves distinct, and misses further points near the edges by about 1 meV.", "Each mass is that of one parabolic band with as many holes and the same conductivity or Seebeck coefficient.", "The values without an axis are for grains of all orientations side by side. In so low a symmetry the axes are the conductivity's principal ones, which are found anew at each doping and temperature.", "While one sign of carrier conducts, the coefficient depends on how the relaxation time changes with energy, and not on its length. The second set of values has scattering in proportion to the density of states, which in doped crystals missed measurements by more, nearly always falling short, and sometimes had the wrong sign.", "Doping only moves the Fermi level in the static crystal's bands, which is crude at 10²¹ per cm³. Phonon drag and polarons are left out, and whether the crystal can be so doped or so heated isn't calculated.", "The remaining notes are on the crystal's structure and ground state.", "The gap in r²SCAN is typically 20 to 30% too narrow, by our tests.", "With spin–orbit coupling a gap in r²SCAN is usually too narrow, so it needn't be nearer the real one than the gap without."], "caution": "Some of these results are doubtful; see the notes after them.", "values": {"net_doping_per_cm3": [1e+18, 1e+19, 1e+20, 1e+21], "seebeck_coefficient_microvolt_per_K": {"300 K": [629, 432, 242, 103], "600 K": [742, 544, 348, 166], "900 K": [794, 595, 398, 205]}, "seebeck_coefficient_with_scattering_by_density_of_states_microvolt_per_K": {"300 K": [553, 356, 166, 14], "600 K": [658, 459, 263, 82], "900 K": [721, 523, 325, 134]}, "seebeck_coefficient_by_axis_microvolt_per_K": {"best conducting": {"300 K": [634, 437, 248, 109], "600 K": [746, 547, 351, 167], "900 K": [790, 592, 394, 199]}, "second": {"300 K": [617, 420, 229, 89], "600 K": [727, 529, 333, 152], "900 K": [786, 588, 390, 199]}, "third": {"300 K": [624, 426, 237, 95], "600 K": [750, 552, 357, 183], "900 K": [821, 623, 425, 238]}}, "conductivity_over_relaxation_time_1e18_per_ohm_m_s": {"300 K": [0.011, 0.11, 1.0, 7.4], "600 K": [0.0064, 0.064, 0.63, 5.2], "900 K": [0.0042, 0.042, 0.42, 3.7]}, "conductivity_over_relaxation_time_by_axis_1e18_per_ohm_m_s": {"best conducting": {"300 K": [0.02, 0.2, 1.9, 15], "600 K": [0.013, 0.13, 1.2, 10], "900 K": [0.0084, 0.084, 0.83, 7.4]}, "second": {"300 K": [0.0075, 0.075, 0.71, 4.7], "600 K": [0.0041, 0.041, 0.39, 3.1], "900 K": [0.0025, 0.025, 0.25, 2.1]}, "third": {"300 K": [0.0041, 0.041, 0.39, 2.6], "600 K": [0.0025, 0.025, 0.24, 2.0], "900 K": [0.0018, 0.018, 0.18, 1.6]}}, "fermi_level_below_the_valence_band_top_eV": {"300 K": [-0.12, -0.06, 0.0, 0.09], "600 K": [-0.33, -0.21, -0.09, 0.05], "900 K": [-0.56, -0.38, -0.2, -0.01]}, "conductivity_mass_in_electron_masses": {"300 K": [2.7, 2.7, 2.8, 3.8], "600 K": [4.4, 4.4, 4.5, 5.4], "900 K": [6.6, 6.6, 6.7, 7.6]}, "seebeck_mass_in_electron_masses": {"300 K": [2.9, 2.9, 3.0, 3.7], "600 K": [3.4, 3.4, 3.5, 3.6], "900 K": [3.4, 3.4, 3.4, 3.3]}, "highest_power_factor_over_relaxation_time_1e10_W_per_m_K2_s": {"300 K": 7.9, "600 K": 14, "900 K": 15}, "doping_at_that_power_factor_per_cm3": {"300 K": 7e+20, "600 K": 9e+20, "900 K": 1e+21}, "seebeck_coefficient_at_that_power_factor_microvolt_per_K": {"300 K": 120, "600 K": 175, "900 K": 205}, "gap_of_these_bands_eV": 2.04}, "structure": {"cell": {"a": 7.175, "b": 7.263, "c": 7.323, "alpha": 60.39, "beta": 60.82, "gamma": 89.68}, "sites": [["Ce", "1a", 0.0023, 0.0022, -0.0019], ["Hf", "1a", 0.0262, 0.5426, 0.9484], ["Hf", "1a", 0.0468, 0.026, 0.4463], ["Hf", "1a", 0.4942, 0.0048, 0.5104], ["Hf", "1a", 0.5095, 0.4938, 0.0093], ["Hf", "1a", 0.522, 0.0413, 0.9453], ["Hf", "1a", 0.5367, 0.5188, 0.4494], ["Hf", "1a", 0.9918, 0.5157, 0.5098], ["O", "1a", 0.0025, 0.3403, 0.8346], ["O", "1a", 0.1247, 0.8931, 0.7357], ["O", "1a", 0.1734, 0.8742, 0.2228], ["O", "1a", 0.1776, 0.3576, 0.1166], ["O", "1a", 0.3072, 0.4824, 0.3537], ["O", "1a", 0.3712, 0.6757, 0.6178], ["O", "1a", 0.4018, 0.1703, 0.697], ["O", "1a", 0.4065, 0.116, 0.2439], ["O", "1a", 0.4896, 0.8112, 0.8515], ["O", "1a", 0.6162, 0.3974, 0.7494], ["O", "1a", 0.6561, 0.8439, 0.1289], ["O", "1a", 0.6726, 0.3887, 0.2016], ["O", "1a", 0.8153, 0.0088, 0.3499], ["O", "1a", 0.8731, 0.1701, 0.6353], ["O", "1a", 0.8761, 0.6771, 0.7083], ["O", "1a", 0.8963, 0.6036, 0.2544]], "relaxed_in": "r²SCAN", "starting_structure": "an ordered model of a disordered alloy, made by putting other elements into a structure from the Materials Project or the Crystallography Open Database and relaxing it with the learned potential PET-OMat"}, "ground_state": {"method": "r²SCAN", "program": "dft", "energy_above_hull_meV_per_atom": 44, "magnetic_order": "none"}, "notes_on_the_results": {"notes": ["The bands have a gap of 2.04 eV, against a gap of 2.15 eV without spin–orbit coupling. r²SCAN puts empty f bands too low and filled ones too high, so these results would be unreliable if the narrow f bands of Ce lay near a band edge, which this calculation doesn't tell.", "Within 0.3 eV of their top, the valence bands have maxima at Γ (one valley), at Γ (one valley, 0.12 eV lower) and at Γ (one valley, 0.27 eV lower).", "The highest power factor is sought among the dopings of 10¹⁷ to 10²¹ per cm³ that give the coefficient the carriers' own sign, and leave the Fermi level within 0.5 eV of the gap. At 900 K it is still rising at one of those limits.", "The remaining notes are on the crystal's structure and ground state.", "The ground state's band edges weren't searched for again with spin–orbit coupling, so its gap with that may be too wide."]}, "run_times": {"this_property": ["r²SCAN+SOC single point with band energies, 2 runs (24 atoms, 36 k-points): 5.4 min (bands at 76 k-points) and 6.7 min (bands at 84 k-points) on 16 vCPUs (AMD EPYC).", "BoltzTraP2, band interpolation and Boltzmann transport (24 atoms, 38 bands, 120 irreducible k-points): 7 s on 4 vCPUs (AMD EPYC).", "BoltzTraP2, band interpolation and search for valleys (24 atoms, 38 bands, 120 irreducible k-points): 2 s on 4 vCPUs (AMD EPYC).", "Together these used 3.2 vCPU-hours."]}}